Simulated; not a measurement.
{"formula": "Cs2WS4", "space_group": "Pnma", "property": "lattice thermal conductivity", "of": {"temperature_K": 300}, "method": {"name": "the phonons' Boltzmann equation with three-phonon, four-phonon and isotope scattering, and wave-like tunnelling between branches, on forces from r²SCAN+rVV10", "program": "The DFT code, phono3py 4.13 and FourPhonon 1.3, with our own scripts for the force constants", "known_error": "In our test of r²SCAN near 300 K on 7 crystals with such strongly damped phonons, it was typically a factor of 1.4 from the measured value, and mostly too low."}, "notes": ["The conductivity is a mean over directions, for the perfect lattice as it is at 0 K, whether or not that survives to this temperature.", "The force constants were fitted to the forces in 50 randomly displaced supercells, with Born charges found by perturbation theory with r²SCAN.", "The strongest bonds set the cubic forces' share, which says little of a loosely held atom.", "The carriers' medians are weighted by the heat that each mode carries, and that of the free path needn't be the product of the other two. These medians follow whichever modes still carry the heat, so more scattering can raise them.", "Branches are counted from the lowest at each wavevector.", "The phonons' mesh has 225 wavevectors, and a listed mode's share of the heat is that of all its equivalent wavevectors together. The modes nearest Γ also stand for the longer waves that the mesh misses, so their shares, and those of the lowest frequencies, depend on the mesh. The four-phonon rates are sampled at random, so the lifetime and share of a mode that is scattered mostly that way can be far off.", "Tunnelling between branches is in the conductivity, and is left out of the shares of the heat and of the medians.", "An element's sites are numbered in the order in which the structure lists them.", "Wavevectors q are in the reciprocal axes of the conventional cell.", "The values leave out spin–orbit coupling.", "The remaining notes are on the crystal's structure and ground state.", "The gap in r²SCAN+rVV10 is typically 20 to 30% too narrow, by our tests."], "caution": "Some of these results are doubtful; see the notes after them.", "values": {"conductivity_W_per_m_K": 0.45, "conductivity_by_axis_W_per_m_K": {"a": 0.4, "b": 0.58, "c": 0.37}, "isotopically_pure_conductivity_W_per_m_K": 0.45, "conductivity_in_100_nm_grains_W_per_m_K": 0.39, "conductivity_by_axis_within_one_100_nm_grain_W_per_m_K": {"a": 0.34, "b": 0.51, "c": 0.32}, "frequency_below_which_heat_is_carried_in_100_nm_grains_cm-1": {"50%": 25, "90%": 57}, "percent_of_heat_by_the_lowest_three_branches_in_100_nm_grains": 59, "lattice_thermal_diffusivity_mm2_per_s": 0.39, "isochoric_heat_capacity_MJ_per_m3_K": 1.15, "heat_carriers": {"median_free_path_nm": 11, "median_speed_km_per_s": 1.4, "median_lifetime_ps": 7.0, "percent_of_heat_capacity_that_carries_half_the_heat": 0.9}, "frequency_below_which_heat_is_carried_cm-1": {"50%": 22, "90%": 53}, "percent_of_heat_by_frequency_cm-1": {"0 to 10": 9, "10 to 20": 32, "20 to 30": 26, "30 to 40": 17, "40 to 50": 5, "50 to 60": 4, "60 to 70": 3, "over 70": 4}, "percent_of_heat_by_branch": {"1": 21, "2": 22, "3": 21, "4": 5, "5": 3, "6": 4, "7 to 84": 24}, "modes_that_carry_the_most_heat": [{"branch": 3, "at": "q = (0, 1/9, 0)", "equivalent_wavevectors": 2, "frequency_cm-1": 15, "speed_km_per_s": 2.8, "lifetime_ps": 20, "percent_of_heat": 3.0}, {"branch": 3, "at": "q = (1/5, 0, 1/5)", "equivalent_wavevectors": 4, "frequency_cm-1": 22, "speed_km_per_s": 2.4, "lifetime_ps": 12, "percent_of_heat": 2.9}, {"branch": 3, "at": "q = (0, 1/9, 1/5)", "equivalent_wavevectors": 4, "frequency_cm-1": 19, "speed_km_per_s": 2.5, "lifetime_ps": 13, "percent_of_heat": 2.8}, {"branch": 3, "at": "q = (1/5, 1/9, 0)", "equivalent_wavevectors": 4, "frequency_cm-1": 22, "speed_km_per_s": 2.4, "lifetime_ps": 11, "percent_of_heat": 2.5}, {"branch": 3, "at": "q = (0, 0, 1/5)", "equivalent_wavevectors": 2, "frequency_cm-1": 14, "speed_km_per_s": 2.5, "lifetime_ps": 18, "percent_of_heat": 2.3}, {"branch": 2, "at": "q = (0, 1/9, 0)", "equivalent_wavevectors": 2, "frequency_cm-1": 7, "speed_km_per_s": 1.4, "lifetime_ps": 53, "percent_of_heat": 2.1}, {"branch": 3, "at": "q = (1/5, 1/9, 1/5)", "equivalent_wavevectors": 8, "frequency_cm-1": 25, "speed_km_per_s": 2.1, "lifetime_ps": 7.0, "percent_of_heat": 2.1}, {"branch": 2, "at": "q = (1/5, 1/9, 1/5)", "equivalent_wavevectors": 8, "frequency_cm-1": 16, "speed_km_per_s": 1.6, "lifetime_ps": 11, "percent_of_heat": 2.0}], "heat_capacity_weighted_anharmonic_linewidth_percent_of_frequency": 5.4, "that_linewidth_without_four_phonon_scattering_percent": 2.7, "cubic_forces_at_classical_thermal_displacements_percent_of_harmonic": 19, "four_phonon_percent_of_heat_carrying_phonons_scattering": 16, "tunnelling_percent_of_conductivity": 25}, "structure": {"cell": {"a": 10.023, "b": 7.22, "c": 12.746}, "sites": [["Cs", "4c", 0.0371, 0.25, 0.1687], ["Cs", "4c", 0.3409, 0.25, 0.8964], ["W", "4c", 0.2512, 0.25, 0.5784], ["S", "4c", 0.2085, 0.25, 0.4098], ["S", "4c", 0.4677, 0.25, 0.6066], ["S", "8d", 0.1618, 0.0034, 0.6492]], "relaxed_in": "r²SCAN+rVV10", "starting_structure": "a measured one from the Crystallography Open Database"}, "ground_state": {"method": "r²SCAN+rVV10", "program": "dft", "energy_above_hull_meV_per_atom": 0, "magnetic_order": "none"}, "notes_on_the_results": {"notes": ["The conductivity would be 21% higher without four-phonon scattering, and unchanged in the relaxation-time approximation.", "Our own correction for the longest sound waves, which phono3py's mesh samples poorly, gives 11% of the conductivity.", "The grains' walls are taken to scatter every phonon. The conductivity in grains includes 0.11 W/(m K) of tunnelling, which was calculated again with the walls' scattering added to the modes' widths. The values by axis within one grain include tunnelling.", "Tunnelling isn't calculated again for the mean values without four-phonon scattering and with one isotope of each element, but is held at 0.11 W/(m K).", "By the fitted force constants, the lowest optical mode at Γ is 23 cm⁻¹, with 52% of its kinetic energy on Cs (43% on Cs2), 26% on S (19% on S3) and 22% on W; and the lowest mode of the waves that double the cell, at q = (0, 0, 1/2), is 16 cm⁻¹, moving the atoms mostly along b, with 43% of its kinetic energy on Cs (23% on Cs1 and 20% on Cs2), 33% on W and 23% on S (12% on S3). Under 40 cm⁻¹ the fit can be off by tens of cm⁻¹, and can hide a weak instability. A mode can be low because its atoms are heavy, so these shares needn't show which atom is held most loosely.", "At 300 K its phonons are strongly damped. Heat then also shifts their frequencies, which is left out, and can change the value by a third or more.", "A separate calculation of its harmonic spectrum, by frozen waves, found no imaginary mode at its own wavevectors."]}, "run_times": {"this_property": ["Drawing of randomly displaced supercells: 2 s on 4 vCPUs (AMD EPYC).", "r²SCAN+rVV10 single point, 54 runs: from 11 s (112 atoms, 1 k-point) to 85 s (140 atoms, 2×2×2 k-mesh) on 16 vCPUs (AMD EPYC), summing to 25 min.", "r²SCAN DFPT permittivity and Born charges with their ground state (28 atoms, 24 k-points, further k-points of its own for the field's response): 51 s on 16 vCPUs (AMD EPYC).", "phono3py and FourPhonon, phonon Boltzmann transport with three-phonon scattering and randomly sampled four-phonon processes, after a fit of force constants to given forces (28 atoms, 225 three-phonon q-points): 3.7 min on 16 vCPUs (Intel Xeon).", "Together these used 8.0 vCPU-hours."]}}